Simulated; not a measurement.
{"formula": "Ti2Rh3Zn2", "space_group": "C2/m", "property": "relaxed structure and formation energy", "method": {"name": "r²SCAN", "program": "dft", "known_error": "On alloys and other crystals with few anions or none in our tests, it missed measured formation enthalpies by 0.05 eV per atom and volumes by 1.5% on average. Its competing phases and elements may have used any of our builds. Put on one zero, their energies agreed within 0.13 meV per atom in nine of ten, but about one magnetic run in fifty ended in another state."}, "notes": ["A learned potential took the relaxation's first steps, and DFT finished it. No distortion of lower symmetry was looked for, except any that an order of spins or orbitals brings, so the crystal may be unstable against one.", "The hull is built from a list of measured and predicted phases of these elements, in the same method. Most of those were relaxed by a learned potential and then loosely by DFT, which in a few left the potential's cell as it was.", "In our tests the cohesive energies of 22 transition metals missed by 0.4 eV per atom on average, and a compound carries its elements' errors in proportion.", "The states at the Fermi level are averaged over about 0.1 eV.", "A label such as Rh1 counts that element's sites, in the structure's order.", "The formation energy is relative to ω-Ti (lower in r²SCAN than its usual form), fcc Rh and hcp Zn.", "Our list of phases has no other structure of this formula, so none was compared."], "values": {"formation_energy_eV_per_atom": -0.687, "energy_above_hull_meV_per_atom": 88, "cohesive_energy_eV_per_atom": 4.78, "band_gap_eV": 0.0, "states_at_fermi_level_per_eV_per_atom": 0.37, "unenhanced_sommerfeld_coefficient_mJ_per_K2_per_mol_of_atoms": 0.86, "density_g_per_cm3": 8.79, "volume_Å3_per_atom": 14.45, "magnetic_order": "none", "dimensions_of_bonding": 3, "is_polar": false, "nearest_neighbours_Å": {"Ti–Rh": 2.53, "Zn–Zn": 2.54, "Rh–Zn": 2.6}, "neighbours": {"Ti": "7 Rh at 2.53 to 2.68 Å, 4 Zn (1 at 2.80, 1 at 2.90 and 2 at 2.99 Å) and 3 Ti (1 at 3.15 and 2 at 3.17 Å)", "Rh1": "2 Zn at 2.60 Å, 6 Ti (2 at 2.65 and 4 at 2.68 Å) and 6 Rh (2 at 2.96 and 4 at 2.97 Å)", "Rh2": "4 Ti (1 at 2.53, 2 at 2.58 and 1 at 2.60 Å), 4 Zn (2 at 2.65, 1 at 2.70 and 1 at 2.80 Å) and 4 Rh (1 at 2.96, 2 at 2.97 and 1 at 3.15 Å)", "Zn": "3 Zn (2 at 2.54 and 1 at 3.21 Å), 5 Rh at 2.60 to 2.80 Å and 4 Ti (1 at 2.80, 1 at 2.90 and 2 at 2.99 Å)"}, "lowest_mixture_of_other_formulas": [{"formula": "TiRh2Zn", "space_group": "Fm-3m", "share_of_atoms": 0.816, "formation_energy_eV_per_atom": -0.856, "structure_is_from": "the Materials Project"}, {"formula": "TiZn2", "space_group": "P6_3/mmc", "share_of_atoms": 0.122, "formation_energy_eV_per_atom": -0.29, "structure_is_from": "the Materials Project"}, {"formula": "Ti2Rh", "space_group": "I4/mmm", "share_of_atoms": 0.061, "formation_energy_eV_per_atom": -0.667, "structure_is_from": "the Materials Project"}], "energy_above_that_mixture_meV_per_atom": 88}, "structure": {"cell": {"a": 7.375, "b": 4.341, "c": 7.036, "beta": 116.12}, "sites": [["Ti", "4i", 0.2676, 0, 0.8443], ["Rh", "2a", 0, 0, 0], ["Rh", "4i", 0.443, 0, 0.2563], ["Zn", "4i", 0.1664, 0, 0.4108]], "relaxed_in": "r²SCAN", "before_relaxation": {"source": "a calculated one from the Alexandria database", "space_group": "C2/m", "cell": {"a": 7.425, "b": 4.389, "c": 7.09, "beta": 116.09}, "sites": [["Ti", "4i", 0.2683, 0, 0.8453], ["Rh", "2a", 0, 0, 0], ["Rh", "4i", 0.442, 0, 0.2556], ["Zn", "4i", 0.1649, 0, 0.4116]]}}, "notes_on_the_results": {"notes": ["No lower state came from starting with parallel spins."]}, "run_times": {"relaxation_and_ground_state": ["The learned potential PET-MAD, first guess at the structure, which DFT may not use (7 atoms): 13 s on 4 vCPUs (AMD EPYC).", "r²SCAN single point, 4 runs (7 atoms): from 9 s (320 k-points, light settings) to 18 s (320 k-points, spin-polarised, light settings) on 4 vCPUs (AMD EPYC), summing to 54 s.", "r²SCAN single point (7 atoms, 960 k-points): 10 s on 16 vCPUs (AMD EPYC).", "r²SCAN relaxation (7 atoms, 405 k-points, 9 steps): 19 s on 16 vCPUs (AMD EPYC).", "r²SCAN single point with band energies (7 atoms, 405 k-points, bands at 578 k-points): 11 s on 16 vCPUs (AMD EPYC).", "Together these used 15 vCPU-minutes."]}}